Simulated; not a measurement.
{"reaction": "Rh(EtCp)(CO)2 + NH3 → Rh(NH2)(CO)2 + EtCpH", "what": "Exchange of EtCp in dicarbonyl(ethylcyclopentadienyl)rhodium with NH3, in the gas", "ligands": {"EtCp": "ethylcyclopentadienyl", "CO": "carbonyl", "NH2": "amido"}, "about": "Each species is calculated as one uncharged molecule in vacuum, in its lowest form found, whatever its form in a real solid, liquid or vapour. Molecules are chosen to fill series, and some have never been made.", "series": ["Exchange of X in Rh(CO)2X with NH3, in the gas"], "method": {"program": "The DFT code, in Gaussian basis sets, with all electrons and scalar relativity (X2C).", "structures": "Shapes, conformers and spins were searched with the learned potential OrbMol-v2. The lowest few of each spin were then relaxed in PBE0-D3(BJ), which also gave the harmonic vibrations. That used x2c-TZVPPall on C and H, and the energies' basis on other atoms.", "energies": "Single points on those structures, each with a search for lower electronic states, in x2c-TZVPPall (quadruple zeta from K on) with added diffuse functions, and with no counterpoise correction. Open shells are unrestricted, and so is a singlet where that lowers it. Each species has the spin that is lowest in ωB97M-V, which is the main method. ωB97M(2) is a double hybrid. Its second-order term can fail badly for a partly filled d shell, above all in the first row.", "CCSD(T)": "On restricted Hartree–Fock orbitals, in x2c-TZVPPall, plus MP2's change on going to x2c-QZVPPall with added diffuse functions. Hf to Hg instead have cc-pwCVTZ-PP and cc-pwCVQZ-PP, with core potentials. The valence is correlated, with any shells just under it, and the rest is frozen. It isn't extrapolated to a complete basis.", "thermal_terms": "An ideal gas at 1 bar, of rigid rotors with PBE0-D3(BJ)'s unscaled harmonic vibrations. The entropy of modes under about 100 cm⁻¹ is damped by Grimme's formula. Only one conformer counts, so entropies and free energies of floppy molecules are rough. All the methods share these terms, and the spin–orbit shift.", "charges_and_bond_orders": "Intrinsic charges and spin populations come from the DFT code's own form of intrinsic atomic orbitals, and bond orders are Wiberg–Mayer indices in similar orbitals.", "spin_orbit_coupling": "Its shift is that of self-consistent two-component PBE0, in a triple-zeta basis with spin–orbit core potentials on heavy atoms. A light degenerate radical has its first-order lowering instead, and a free F, Cl or Br atom has its hydride's shift plus that lowering (an atom's from the DFT code's built-in PBE atom)."}, "check_against_measurements": "This reaction counts as unchecked, as the check had too few cases like it. On 30 measured exchange enthalpies (nearly all the mean, per ligand, of replacing all of a centre's halides, methyls or hydrides with HF or water), ωB97M-V is off by a mean of 5 kJ/mol (11%), and passes the marks that were set beforehand.", "check_of_the_search": "Of 139 random reactions that were searched again, with 2.5 times the effort and other random starts, 0 of 263 species and 2 of 32 saddles came out over 4 kJ/mol lower. The largest fall in a barrier was 41 kJ/mol (13%). The reaction enthalpies moved by a mean of 0.1 kJ/mol (0.04%). That leaves out 1 whose repeat hadn't ended.", "products_less_reactants": {"enthalpy_at_298_K_kJ_per_mol": {"ωB97M-V": 189.7, "PBE0-D3(BJ)": 181.7, "r²SCAN-D4": 174.1, "ωB97M(2)": 209.4, "CCSD(T)": 193.2}, "agreement": "The 5 values agree on its sign. They span 35 kJ/mol, or 19% of ωB97M-V's.", "its_parts_kJ_per_mol": {"ωB97M-V electronic energy": 193.5, "spin–orbit shift": 0.0, "PBE0-D3(BJ) zero-point energy": -0.7, "heating to 298 K": -3.0}, "PBE0-D3(BJ)_entropy_at_298_K_J_per_mol_K": 40, "ωB97M-V_Gibbs_energy_at_1_bar_kJ_per_mol": {"298 K": 178, "500 K": 169, "700 K": 159}, "D3(BJ)_dispersion's_part_of_PBE0's_value_kJ_per_mol": 12.5}, "barrier": {"path": "One step, in the reactant's spin, in which one molecule of the co-reactant binds to the centre, and passes a hydrogen to the leaving ligand's donor atom. No other mechanism was searched, and one may be faster. Any complex of the two reactants isn't calculated here. Where a Lewis acid meets a base such as NH3 or H2O, the barrier from their complex can be higher by 100 kJ/mol or more.", "search": "It's the lowest found in 24 tries with the learned potential OrbMol-v2, refined in PBE0-D3(BJ). It was followed downhill to both sides in PBE0-D3(BJ) too. ", "check_against_measurements": "This kind of step is unchecked, as the check had no such case. A check on 9 measured activation energies (of β-hydride elimination from alkyls of B, Al and Ga, and of the decay of SiH4, Si2H6 and GeH4) missed its marks, as only 5 gave a saddle in PBE0. With ωB97M-V added for such saddles, 9 of the same cases give one, and ωB97M-V is off by a mean of 10 kJ/mol (6.3%), and most on Si2H6, whose saddle lies under its products. Its changes between like molecules are 83% off, and too few are clear for a verdict.", "notes": ["In enthalpy the saddle lies below the separate products, so parting those takes more than this barrier."], "from_the_separate_reactants_to_the_saddle_without_tunnelling": {"enthalpy_at_298_K_kJ_per_mol": {"ωB97M-V": 129.1, "PBE0-D3(BJ)": 116.0, "r²SCAN-D4": 105.3, "ωB97M(2)": 137.8, "CCSD(T)": 129.8}, "agreement": "The 5 values agree on its sign. They span 33 kJ/mol, or 25% of ωB97M-V's.", "its_parts_kJ_per_mol": {"ωB97M-V electronic energy": 134.6, "spin–orbit shift": 0.0, "PBE0-D3(BJ) zero-point energy": -1.4, "heating to 298 K": -4.1}, "PBE0-D3(BJ)_entropy_at_298_K_J_per_mol_K": -153, "ωB97M-V_Gibbs_energy_at_1_bar_kJ_per_mol": {"298 K": 175, "500 K": 207, "700 K": 239}, "D3(BJ)_dispersion's_part_of_PBE0's_value_kJ_per_mol": -14.4}, "saddle_in_PBE0-D3(BJ)": {"imaginary_wavenumber_cm⁻¹": 241, "breaking": [{"bond": "N–H", "length_Å": 1.692, "order": 0.2}, {"bond": "Rh–C", "length_Å": 3.309, "order": 0.0}], "forming": [{"bond": "C–H", "length_Å": 1.174, "order": 0.66}, {"bond": "Rh–N", "length_Å": 2.049, "order": 0.51}], "moving_hydrogen's_intrinsic_charge_e": 0.24, "centre's_intrinsic_charge_e": 0.45, "atoms_Å": "Rh 0.000 0.000 0.000; C 1.061 -1.184 2.902; C 1.271 -1.831 1.602; C 2.617 -2.125 1.038; C 2.629 -2.542 -0.421; C 0.033 -2.144 1.078; C -0.990 -1.810 2.067; C -0.384 -1.305 3.163; H 1.778 -1.390 3.694; H 3.073 -2.911 1.652; H 3.256 -1.247 1.183; H 3.647 -2.741 -0.759; H 2.207 -1.756 -1.051; H 2.044 -3.450 -0.581; H -0.126 -2.796 0.231; H -2.052 -1.943 1.920; H -0.878 -0.927 4.046; C -0.951 -0.979 -1.260; O -1.531 -1.545 -2.063; C -0.178 1.533 -0.963; O -0.284 2.489 -1.574; N 1.026 1.111 1.382; H 1.173 -0.056 2.599; H 0.651 2.042 1.528; H 1.991 1.262 1.098"}}, "rates": {"method": "Transition-state theory for this one path, with no tunnelling or recrossing, for a free precursor molecule in 100 Pa of the co-reactant. It's capped where the step or its reverse would outrun the collisions of hard spheres 5 Å across. Where the two bind by over about 90 kJ/mol, most of the precursor can be held as their complex, and reacts more slowly than this. It's the forward rate alone, in the high-pressure limit, so a small molecule at a reactor's pressure can be far slower, and a surface far faster. The rates aren't checked against measurements, and an error of 10 kJ/mol changes one 8-fold at 300 °C. The methods share their entropies, whose error can be tenfold too, and isn't in the spread.", "200 °C": {"log10_of_the_rate_per_s": {"ωB97M-V": -12.4, "PBE0-D3(BJ)": -11.2, "r²SCAN-D4": -10.4, "ωB97M(2)": -14.3, "CCSD(T)": -12.5}, "spread_across_methods_in_powers_of_ten": 3.9, "in_ωB97M-V": {"set_by": "the saddle", "ΔH_kJ_per_mol": 129, "log10_of_the_prefactor_of_exp(−ΔH/RT)_per_s": 1.9}}, "300 °C": {"log10_of_the_rate_per_s": {"ωB97M-V": -9.8, "PBE0-D3(BJ)": -8.7, "r²SCAN-D4": -7.7, "ωB97M(2)": -10.6, "CCSD(T)": -9.9}, "spread_across_methods_in_powers_of_ten": 3.0, "in_ωB97M-V": {"set_by": "the saddle", "ΔH_kJ_per_mol": 130, "log10_of_the_prefactor_of_exp(−ΔH/RT)_per_s": 2.0}}, "400 °C": {"log10_of_the_rate_per_s": {"ωB97M-V": -8.1, "PBE0-D3(BJ)": -7.0, "r²SCAN-D4": -6.2, "ωB97M(2)": -8.7, "CCSD(T)": -8.1}, "spread_across_methods_in_powers_of_ten": 2.5, "in_ωB97M-V": {"set_by": "the saddle", "ΔH_kJ_per_mol": 130, "log10_of_the_prefactor_of_exp(−ΔH/RT)_per_s": 2.1}}}, "species": [{"species": "Rh(EtCp)(CO)2", "name": "dicarbonyl(ethylcyclopentadienyl)rhodium", "formula": "C9H9O2Rh", "spin": "singlet", "spins_tried": ["singlet", "triplet"], "starts_relaxed": {"by the learned potential": 38, "by DFT, until clearly higher": 5}, "in_PBE0-D3(BJ)": {"bonds_to_the_centre": [{"ligand": "EtCp", "count": 1, "binds": "by 5 of its 5 possible donor atoms", "distances_Å": {"Rh–C": [2.225, 2.258, 2.278, 2.282, 2.285]}, "sum_of_those_bonds'_orders": 0.95, "ligand's_intrinsic_charge_e": -0.35}, {"ligand": "CO", "count": 2, "distances_Å": {"Rh–C": 1.846}, "bond_order": 1.02, "relaxed_force_constant_N_per_m": 336, "ligand's_intrinsic_charge_e": -0.1}], "angles_degrees": {"C–Rh–C": [89], "C–Rh–EtCp": [135, 136]}, "centre's_charge_e": {"intrinsic": 0.54, "Bader": 0.47}, "dipole_moment_D": 3.12, "highest_filled_level_eV": -5.93, "orbital_gap_eV": 4.93, "zero_point_energy_kJ_per_mol": 414.0, "entropy_at_298_K_J_per_mol_K": 464, "strongest_harmonic_infrared_bands_[cm⁻¹,km/mol]": [[524, 51], [823, 55], [2079, 880], [2139, 901], [3132, 47]], "atoms_Å": "Rh 0.000 0.000 0.000; C 1.106 -0.710 1.860; C 1.057 -1.782 0.898; C 2.254 -2.473 0.328; C 2.041 -3.086 -1.045; C -0.303 -2.144 0.731; C -1.083 -1.240 1.496; C -0.203 -0.388 2.240; H 2.010 -0.239 2.214; H 2.556 -3.255 1.034; H 3.085 -1.764 0.296; H 2.952 -3.572 -1.396; H 1.757 -2.323 -1.772; H 1.252 -3.839 -1.028; H -0.683 -2.927 0.095; H -2.160 -1.241 1.566; H -0.500 0.382 2.933; C 1.168 0.624 -1.287; O 1.893 1.002 -2.084; C -1.305 1.103 -0.703; O -2.112 1.782 -1.142"}}, {"species": "NH3", "name": "ammonia", "formula": "H3N", "smiles": "N", "spin": "singlet"}, {"species": "Rh(NH2)(CO)2", "name": "amidodicarbonylrhodium", "formula": "C2H2NO2Rh", "spin": "singlet", "spins_tried": ["singlet", "triplet"], "starts_relaxed": {"by the learned potential": 30, "by DFT, until clearly higher": 10}, "in_PBE0-D3(BJ)": {"bonds_to_the_centre": [{"ligand": "NH2", "count": 1, "distances_Å": {"Rh–N": 1.913}, "bond_order": 0.77, "relaxed_force_constant_N_per_m": 336, "ligand's_intrinsic_charge_e": -0.37}, {"ligand": "CO", "count": 1, "distances_Å": {"Rh–C": 1.864}, "bond_order": 0.95, "relaxed_force_constant_N_per_m": 261, "ligand's_intrinsic_charge_e": -0.06}, {"ligand": "CO", "count": 1, "distances_Å": {"Rh–C": 1.802}, "bond_order": 1.15, "relaxed_force_constant_N_per_m": 377, "ligand's_intrinsic_charge_e": 0.0}], "angles_degrees": {"C–Rh–C": [87], "C–Rh–N": [117, 156]}, "centre's_charge_e": {"intrinsic": 0.44, "Bader": 0.58}, "dipole_moment_D": 1.39, "highest_filled_level_eV": -6.97, "orbital_gap_eV": 4.74, "zero_point_energy_kJ_per_mol": 111.6, "entropy_at_298_K_J_per_mol_K": 357, "strongest_harmonic_infrared_bands_[cm⁻¹,km/mol]": [[539, 30], [637, 65], [693, 53], [2097, 1029], [2166, 556]], "atoms_Å": "Rh 0.000 0.000 0.000; N 0.375 -0.938 -1.624; H 0.555 -1.933 -1.669; H 0.795 -0.507 -2.438; C -1.063 0.860 1.266; O -1.723 1.383 2.032; C 1.394 0.352 1.086; O 2.290 0.566 1.759"}}, {"species": "EtCpH", "name": "1-ethylcyclopentadiene", "formula": "C7H10", "smiles": "CCC1=CC=CC1", "spin": "singlet"}], "run_times": ["search over shapes, conformers and spins, with the learned potential OrbMol-v2, 4 runs (4 to 21 atoms): 11 to 132 s each on 4 vCPUs (AMD EPYC).", "PBE0-D3(BJ) relaxations and vibrations, in the DFT code, 2 runs (17 to 21 atoms): 26 to 1,231 s each on 8 vCPUs (AMD EPYC).", "single points in four functionals, with PBE0's charges and bond orders, in the DFT code, 2 runs (17 to 21 atoms): 40 to 198 s each on 8 vCPUs (AMD EPYC).", "PBE0-D3(BJ) relaxations and vibrations, in the DFT code, 2 runs (4 to 8 atoms): 7 to 1,640 s each on 4 vCPUs (AMD EPYC).", "single points in four functionals, with PBE0's charges and bond orders, in the DFT code, 2 runs (4 to 8 atoms): 15 to 110 s each on 4 vCPUs (AMD EPYC).", "PBE0 single points without and with spin–orbit coupling, in the DFT code, 2 runs (21 to 25 atoms): 24 to 25 s each on 8 vCPUs (AMD EPYC).", "CCSD(T) in a triple-zeta basis, and MP2 in a quadruple-zeta one, in the DFT code, 2 runs (21 to 25 atoms): 33 to 60 s each on one H200.", "PBE0 single points without and with spin–orbit coupling, in the DFT code, 3 runs (4 to 17 atoms): 3 to 9 s each on 4 vCPUs (AMD EPYC).", "CCSD(T) in a triple-zeta basis, and MP2 in a quadruple-zeta one, in the DFT code (4 atoms): 3 s on 4 vCPUs (AMD EPYC).", "CCSD(T) in a triple-zeta basis, and MP2 in a quadruple-zeta one, in the DFT code, 2 runs (8 to 17 atoms): 34 to 94 s each on 16 vCPUs (AMD EPYC).", "search for the saddle point, with the learned potential OrbMol-v2 (25 atoms): 915 s on 4 vCPUs (AMD EPYC).", "PBE0-D3(BJ) saddle search and vibrations, in the DFT code (25 atoms): 614 s on 16 vCPUs (AMD EPYC).", "single points in four functionals, with PBE0's charges and bond orders, in the DFT code (25 atoms): 176 s on 16 vCPUs (AMD EPYC)."]}